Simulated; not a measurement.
{"material": "amorphous In₅₀Sn₂₈Al₁₆Zn₆ oxide", "nominal_atomic_percent": {"Al": 6.13, "In": 19.16, "O": 61.69, "Sn": 10.73, "Zn": 2.3}, "how_its_cells_were_made": "The learned potential PET-MAD-S 1.6 cooled 6 melts of about 102 atoms (starting temperature 3400 to 3900 K) at 75 to 86 K/ps, with its pressure corrected to DFT's, to 45% of their starting temperature, and then to 300 K in a few ps. VASP, in r²SCAN+rVV10 without spin, then relaxed each glass's atoms and volume at 0 K. Springs kept the hot anions from pairing. So fast a quench leaves more disorder than a real glass has, and the composition may really crystallise or unmix.", "cell": "Number 6 of 6. One cell's values scatter about the glass's.", "atoms_in_the_cell": {"Al": 6, "In": 20, "O": 63, "Sn": 11, "Zn": 2}, "structure": {"method": "A learned potential's quench, last relaxed in r²SCAN+rVV10 by our DFT code.", "cubic_cell_side_angstrom": 11.007, "positions_angstrom": {"Al": [[3.2, 9.33, 5.01], [6.89, 7.2, 1.99], [0.99, 0.92, 8.85], [7.09, 6.58, 5.06], [1.56, 7.02, 7.38], [5.53, 2.76, 0.43]], "In": [[7.6, 8.47, 7.86], [7.94, 1.46, 1.91], [9.39, 10.4, 9.52], [9.68, 4.86, 1.63], [4.27, 6.49, 3.49], [9.41, 9.72, 2.7], [10.02, 6.98, 4.98], [6.09, 0.4, 9.25], [9.41, 5.57, 8.04], [6.57, 5.93, 9.99], [9.18, 7.61, 0.08], [6.84, 3.62, 6.86], [1.15, 7.27, 10.3], [1.23, 1.55, 5.81], [6.4, 3.75, 3.57], [3.69, 3.88, 6.2], [1.51, 4.61, 3.79], [6.4, 9.55, 4.07], [8.55, 0.65, 6.46], [10.99, 1.84, 0.88]], "O": [[2.99, 3.68, 8.16], [0.41, 3.16, 4.72], [1.61, 2.68, 10.56], [7.11, 1.87, 10.74], [5.7, 2.63, 5.23], [0.53, 5.99, 8.42], [3.45, 8.65, 6.63], [1.26, 10.6, 7.6], [1.62, 1.11, 1.85], [2.08, 5.31, 10.28], [10.56, 1.05, 9.88], [5.8, 7.26, 0.4], [5.42, 8.37, 2.53], [7.54, 7.68, 3.78], [8.12, 8.58, 1.48], [7.7, 4.31, 8.73], [0.84, 6.54, 3.99], [6.77, 10.67, 6.09], [2.77, 6.01, 6.64], [2.31, 7.95, 8.73], [7.37, 4.84, 5.16], [5.22, 4.92, 7.22], [9.37, 9.81, 7.41], [8.4, 6.95, 9.23], [4.53, 9.64, 9.99], [7.74, 10.9, 3.32], [9.28, 3.06, 0.63], [3.23, 1.85, 5.83], [1.74, 10.35, 4.87], [7.41, 9.76, 9.5], [4.55, 10.43, 4.69], [2.23, 0.13, 9.83], [0.47, 9.24, 2.32], [8.03, 5.96, 0.88], [2.67, 5.76, 2.14], [10.15, 5.19, 6.18], [8.66, 2.71, 6.31], [4.52, 10.91, 7.75], [9.59, 0.33, 1.34], [3.67, 10.48, 1.6], [10.96, 6.63, 0.99], [0.42, 7.88, 6.44], [0.66, 3.87, 1.9], [2.55, 8.02, 0.72], [4.66, 1.56, 10.36], [5.4, 7.12, 5.28], [3.77, 2.91, 1.25], [8.28, 1.13, 8.52], [8.16, 7.1, 6.4], [2.97, 8.16, 3.7], [6.04, 5.68, 2.81], [5.73, 2.09, 7.8], [3.54, 4.61, 4.31], [5.8, 7.39, 8.41], [10.22, 4.0, 9.3], [0.81, 2.29, 7.77], [6.12, 2.43, 2.04], [5.43, 4.24, 10.46], [10.58, 8.75, 10.09], [9.84, 9.01, 4.62], [9.51, 5.42, 3.59], [8.47, 2.99, 3.3], [10.42, 0.59, 5.54]], "Sn": [[4.52, 6.86, 7.05], [3.11, 9.77, 8.5], [5.04, 0.88, 6.07], [8.67, 2.72, 9.68], [2.37, 4.22, 0.85], [4.44, 8.76, 0.76], [3.08, 1.03, 0.46], [1.43, 7.51, 2.37], [0.02, 9.76, 6.08], [9.44, 3.82, 4.85], [1.19, 4.0, 8.91]], "Zn": [[1.89, 10.48, 2.8], [4.64, 3.3, 8.96]]}}, "density": {"method": "The volume that VASP's r²SCAN+rVV10 gave after the learned potential's quench.", "known_error": "It was 4% from the measured density (root mean square) in 45 oxide glasses and dense films.", "g_per_cm3": 6.11}, "thermal_conductivity": {"method": "Calculated by the harmonic theory of Allen and Feldman, in r²SCAN+rVV10 without spin, by our plane-wave PAW DFT code. That relaxed the cell's atoms again at its volume, to 0.003 eV/Å, and found its force constants by perturbation theory, at 500 eV and Γ. They were interpolated to 4×4×4 wavevectors, with the long-ranged forces of the Born charges. A mode's diffusivity sums its couplings to the others by the heat flux, and we gave that sum's delta function a Gaussian's standard deviation of 1.1 meV, which is four spacings of the lower half of the modes. The modes have Bose–Einstein statistics, and the structure is frozen at every temperature. Anharmonicity, the long free paths of sound waves, any electrons' heat and a film's interfaces are left out.", "known_error": "It usually reads low, and it failed its check on films. For about 55 bulk oxide glasses at room temperature, it gave a median 0.8 of the measured value, and 0.65 to 1.1 for eight in ten. About a quarter of those were measured as diffusivities, which we multiplied by our own heat capacities. For 19 oxide and nitride films the median was 0.8 too, but that range was 0.5 to 1.6, and it predicted the changes between one laboratory's films no better than assuming none. In–Zn and In–Ga–Zn oxides read 0.45 to 0.75, and no oxide of Hf or Zr could be checked. Other temperatures are nearly unchecked, and the cold values can be much lower still, as Si₃N₄'s was at 100 K.", "at_300_k_w_per_m_k": 0.751, "along_x_y_and_z_at_300_k_w_per_m_k": [0.807, 0.776, 0.669], "by_temperature_w_per_m_k": {"100 K": 0.416, "150 K": 0.549, "200 K": 0.641, "250 K": 0.706, "300 K": 0.751, "400 K": 0.806, "500 K": 0.836, "600 K": 0.854}}, "dielectric_response": {"method": "Perturbation theory in r²SCAN+rVV10 by our DFT code, on a shifted 2×2×2 mesh, with the ions' part from the harmonic modes at Γ. One soft mode can dominate that part in a cell.", "known_error": "These weren't themselves checked against measurements. In 356 oxide cells both constants were a median 2% above those of a method in VASP, whose static constant erred by about 25% against measured oxides. That one was 1.6 to 1.8 times too high for five of nine films with much La or Zr, and only 0.4 to 0.6 of the four highest measured constants, those of Nb₂O₅, SrTa₂O₆, LaLuO₃ and a bismuth borate.", "electronic_dielectric_constant": 4.04, "static_dielectric_constant": 14.0, "mean_born_charges_e": {"Al": 2.85, "In": 3.24, "O": -2.06, "Sn": 3.96, "Zn": 2.17}}, "run_times": ["r²SCAN+rVV10 relaxation, perturbation theory with a field and Allen–Feldman sums in our DFT code (102 atoms): 680 s on 16 vCPUs (AMD EPYC)."]}